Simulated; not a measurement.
{"formula": "CsVMoO6", "space_group": "P3", "property": "relaxed structure and formation energy", "method": {"name": "r²SCAN", "program": "dft", "known_error": "On oxides and halides in our tests, it missed measured formation enthalpies by 0.07 eV per atom and volumes by 1% on average. Its competing phases and elements may have used any of our builds. Put on one zero, their energies agreed within 0.13 meV per atom in nine of ten, but about one magnetic run in fifty ended in another state."}, "notes": ["A learned potential took the relaxation's first steps, and DFT finished it. No distortion of lower symmetry was looked for, except any that an order of spins or orbitals brings, so the crystal may be unstable against one.", "The hull is built from a list of measured and predicted phases of these elements, in the same method. Most of those were relaxed by a learned potential and then loosely by DFT, which in a few left the potential's cell as it was.", "In our tests the cohesive energies of 22 transition metals missed by 0.4 eV per atom on average, and a compound carries its elements' errors in proportion.", "A label such as O1 counts that element's sites, in the structure's order.", "The formation energy is relative to bcc Cs, bcc V, bcc Mo and O₂ molecules.", "Our list of phases has no other structure of this formula, so none was compared.", "In a chromate or an alkali metal's vanadate, the gap in r²SCAN can be too wide, as four were by 15 to 23% in our tests."], "values": {"formation_energy_eV_per_atom": -2.316, "energy_above_hull_meV_per_atom": 48, "cohesive_energy_eV_per_atom": 5.43, "band_gap_eV": 3.18, "gap_is_direct": false, "least_direct_gap_eV": 3.26, "density_g_per_cm3": 4.12, "volume_Å3_per_atom": 16.85, "magnetic_order": "none", "dimensions_of_bonding": 3, "is_polar": true, "nearest_neighbours_Å": {"V–O": 1.72, "Mo–O": 1.78, "Cs–O": 3.02}, "neighbours": {"Cs": "6 O (3 at 3.02 and 3 at 3.06 Å) [3 more O at 3.76 Å]", "V": "6 O (3 at 1.72 and 3 at 2.11 Å) [VO₆ octahedron, uneven bonds, angles 78 to 102°]", "Mo": "6 O (3 at 1.78 and 3 at 2.10 Å) [MoO₆ octahedron, uneven bonds, angles 77 to 102°]", "O1": "1 V at 1.72 Å, 1 Mo at 2.10 Å (V–O–Mo 104°) and 1 Cs at 3.02 Å", "O2": "1 Mo at 1.78 Å, 1 V at 2.11 Å (Mo–O–V 102°) and 1 Cs at 3.06 Å"}, "shortest_distances_of_other_pairs_Å": {"V–Mo": 3.02}, "lowest_mixture_of_other_formulas": [{"formula": "Cs2Mo3O10", "space_group": "C2/c", "share_of_atoms": 0.556, "formation_energy_eV_per_atom": -2.223, "structure_is_from": "the Materials Project"}, {"formula": "CsV3O8", "space_group": "P2_1/m", "share_of_atoms": 0.444, "formation_energy_eV_per_atom": -2.54, "structure_is_from": "the Materials Project"}], "energy_above_that_mixture_meV_per_atom": 48}, "structure": {"cell": {"a": 5.112, "c": 6.699}, "sites": [["Cs", "1a", 0, 0, 0], ["V", "1b", "1/3", "2/3", 0.4411], ["Mo", "1c", "2/3", "1/3", 0.5375], ["O", "3d", 0.0019, 0.5967, 0.3282], ["O", "3d", 0.0064, 0.3932, 0.6537]], "relaxed_in": "r²SCAN", "before_relaxation": {"source": "a calculated one from the Alexandria database", "space_group": "P3", "cell": {"a": 5.206, "c": 6.734}, "sites": [["Cs", "1a", 0, 0, 0], ["V", "1b", "1/3", "2/3", 0.4474], ["Mo", "1c", "2/3", "1/3", 0.5333], ["O", "3d", 0.0017, 0.5943, 0.3266], ["O", "3d", 0.0069, 0.3976, 0.6564]]}}, "notes_on_the_results": {"notes": ["Through its 6 O, V shares edges with 3 Mo. Through its 6 O, Mo shares edges with 3 V. That count leaves out Cs.", "No moments survive from a start with parallel spins.", "The band gap is indirect, from Γ to M. The least direct gap lies at L."]}, "run_times": {"relaxation_and_ground_state": ["The learned potential PET-OMat, first guess at the structure, which DFT may not use (9 atoms): 6 s on 4 vCPUs (AMD EPYC).", "r²SCAN single point, 2 runs (9 atoms): 9 s (72 k-points, spin-polarised) and 15 s (288 k-points) on 4 vCPUs (Intel Xeon).", "r²SCAN relaxation (9 atoms, 72 k-points, 9 steps): 12 s on 4 vCPUs (Intel Xeon).", "r²SCAN single point with band energies, 2 runs (9 atoms, 72 k-points): 10 s (bands at 24 k-points) and 15 s (bands at 68 k-points) on 4 vCPUs (Intel Xeon).", "Together these used 4.5 vCPU-minutes."]}}